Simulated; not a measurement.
{"series": "the passivants of one O vacancy (at O65, a vacancy of O) in a stack of amorphous SiO₂ on amorphous InGaZnO₄ (model 2), by the passivant", "what_changes": "the passivant", "about": "These values are gathered from the members' own records, and the series may have further members that aren't given here. A pair of members is compared in the methods that have both. The methods disagree on it if two put it in opposite orders, each by more than any stated margin, and it's otherwise too close to tell if one is within that margin. Signs are counted likewise. A percentage is null where the mean size is within the margin. Agreement between methods doesn't show that they're right.", "quantities": [{"quantity": "the binding energy against the free atoms or radicals, in eV, with the Fermi level at mid-gap in amorphous InGaZnO₄", "methods_and_checks": ["Plane-wave PAW DFT, with waves that fade out about a cutoff of 510 eV and end at 561, the one k-point (¼, ¼, ¼) and 0.01 eV of Gaussian smearing. The meta-GGA r²SCAN and the screened hybrid HSE06 each relaxed all the atoms, at a fixed lattice. The learned potential PET-MAD proposed the forms. Each defect is in its lowest held charge, and a group such as OH is whole unless a note says otherwise. A layer's band edges are calculated apart, in the same functional on a k-mesh, and lined up by the potential at its inner atoms. They are the bulk material's, and lack a thin layer's confinement, though a monolayer's are those of the lone sheet. A crystal's have r²SCAN's shift from spin–orbit coupling, which nothing else has, and a glass's lie in the tails of its bands. Against 10 measured activation energies of H₂'s reaction with dangling bonds and of the H's loss, with zero-point terms, HSE06 was 0.35 eV off on average (16% of their size). That missed our marks, but beat predicting no change between like cases. The others' mean misses were: HISS 0.36 eV (17%), r²SCAN 0.39 eV (18%). At the Si and Ge of a channel, its barriers counted from H₂ in the gas were on average 0.33 eV too low (21%), and its energies to free an H atom 0.48 eV too high (18%). Some of the measured barriers count from H₂ dissolved in the oxide, which could move that first error by 0.1 eV (6%) either way. Those are all in Si, SiGe, SiC or SiO₂, and no other material's, passivant's or step's energy was checked. r²SCAN's anharmonic X–H stretches were on average 2.6% from 12 measured ones, some of them on free surfaces. That failed our check, as it did no better between like cases than predicting no change. Against 10 measured levels of dangling bonds at Si and SiC under SiO₂, HSE06 was 0.58 eV off on average (28% of the gap). That failed our check, as it did no better between like cases than predicting no change. On Si its +1/0 levels were on average 0.31 eV too low (28%), and its 0/−1 levels 0.13 eV too high (12%). On SiC those of a C adatom over a second-layer C, which may not be the measured centre, were 2.01 eV too high (62%). Against 46 measured levels of main-group defects in bulk crystals, placed in the middle of such stacks' channels, HSE06 gave a value for 43, and was 0.13 eV off on average (7% of the gap). That missed our marks, but beat predicting no change between like cases. Against 24 measured levels of transition metals placed likewise, HSE06 was 0.18 eV off on average (13% of the gap). That passed our check. Against 9 measured levels in insulators, which are less surely assigned, HSE06 gave a value for 7, and was 0.54 eV off on average (8% of the insulator's calculated gap), mostly too low. That missed our marks, but beat predicting no change between like cases. Against 36 measured valence offsets at insulators, HSE06 was 0.73 eV off on average (36% of their size), mostly too low. That missed our marks, but beat predicting no change between like cases. HSE06's isotropic hyperfine couplings were a median of 22% from 9 measured ones. That missed our marks, but beat predicting no change between like cases. For amorphous SiO₂ on amorphous InGaZnO₄ (model 2), the HSE06 barrier for holes from amorphous InGaZnO₄ into amorphous SiO₂, as a mean over its interfaces, is 0.48 eV (30%) under one laboratory's measurement."], "members": [{"member": "F", "note": "At mid-gap HSE06 has the charge +2 when bare, and +1 with the passivant. Bare: In HSE06's charge +2 the stack has rebonded well beyond the defect, and an atom over 5 Å away has moved by over 1 Å. Its energy and levels include that rearrangement.", "HSE06": 3.12, "HISS": 3.17, "r²SCAN": 3.86}, {"member": "H", "note": "At mid-gap HSE06 has the charge +2 when bare, and +3 with the passivant. In HSE06's charge +3 the passivant has left the vacancy's neighbours, and bonds only to O89. That charge's energies and levels are those of the open vacancy with the passivant beside it. Bare: In HSE06's charge +2 the stack has rebonded well beyond the defect, and an atom over 5 Å away has moved by over 1 Å. Its energy and levels include that rearrangement. With the passivant: In charge +1 the atoms ended in different forms in HSE06 and r²SCAN, so part of their difference is one of structure.", "HSE06": 3.86, "HISS": 4.02, "r²SCAN": 3.48}], "agreement": {"margin": 0.05, "all methods": {"on_each_member's_sign": {"agree": 2, "disagree": 0}, "on_each_pair's_order": {"agree": 0, "disagree": 1}}, "HISS against HSE06": {"on_each_member's_sign": {"agree": 2, "disagree": 0}, "on_each_pair's_order": {"agree": 1, "disagree": 0}, "mean_difference": 0.105, "mean_absolute_difference_as_percent_of_the_mean_size": 3.0, "mean_absolute_difference_in_changes_between_members_as_percent_of_their_mean_size": 14.9}, "r²SCAN against HSE06": {"on_each_member's_sign": {"agree": 2, "disagree": 0}, "on_each_pair's_order": {"agree": 0, "disagree": 1}, "mean_difference": 0.18, "mean_absolute_difference_as_percent_of_the_mean_size": 16.0, "mean_absolute_difference_in_changes_between_members_as_percent_of_their_mean_size": 151.4}}}, {"quantity": "the energy that passivation takes up, in eV, with atoms exchanged with their elements and the Fermi level at mid-gap in amorphous InGaZnO₄", "methods_and_checks": ["Plane-wave PAW DFT, with waves that fade out about a cutoff of 510 eV and end at 561, the one k-point (¼, ¼, ¼) and 0.01 eV of Gaussian smearing. The meta-GGA r²SCAN and the screened hybrid HSE06 each relaxed all the atoms, at a fixed lattice. The learned potential PET-MAD proposed the forms. Each defect is in its lowest held charge, and a group such as OH is whole unless a note says otherwise. A layer's band edges are calculated apart, in the same functional on a k-mesh, and lined up by the potential at its inner atoms. They are the bulk material's, and lack a thin layer's confinement, though a monolayer's are those of the lone sheet. A crystal's have r²SCAN's shift from spin–orbit coupling, which nothing else has, and a glass's lie in the tails of its bands. Against 10 measured activation energies of H₂'s reaction with dangling bonds and of the H's loss, with zero-point terms, HSE06 was 0.35 eV off on average (16% of their size). That missed our marks, but beat predicting no change between like cases. The others' mean misses were: HISS 0.36 eV (17%), r²SCAN 0.39 eV (18%). At the Si and Ge of a channel, its barriers counted from H₂ in the gas were on average 0.33 eV too low (21%), and its energies to free an H atom 0.48 eV too high (18%). Some of the measured barriers count from H₂ dissolved in the oxide, which could move that first error by 0.1 eV (6%) either way. Those are all in Si, SiGe, SiC or SiO₂, and no other material's, passivant's or step's energy was checked. r²SCAN's anharmonic X–H stretches were on average 2.6% from 12 measured ones, some of them on free surfaces. That failed our check, as it did no better between like cases than predicting no change. Against 10 measured levels of dangling bonds at Si and SiC under SiO₂, HSE06 was 0.58 eV off on average (28% of the gap). That failed our check, as it did no better between like cases than predicting no change. On Si its +1/0 levels were on average 0.31 eV too low (28%), and its 0/−1 levels 0.13 eV too high (12%). On SiC those of a C adatom over a second-layer C, which may not be the measured centre, were 2.01 eV too high (62%). Against 46 measured levels of main-group defects in bulk crystals, placed in the middle of such stacks' channels, HSE06 gave a value for 43, and was 0.13 eV off on average (7% of the gap). That missed our marks, but beat predicting no change between like cases. Against 24 measured levels of transition metals placed likewise, HSE06 was 0.18 eV off on average (13% of the gap). That passed our check. Against 9 measured levels in insulators, which are less surely assigned, HSE06 gave a value for 7, and was 0.54 eV off on average (8% of the insulator's calculated gap), mostly too low. That missed our marks, but beat predicting no change between like cases. Against 36 measured valence offsets at insulators, HSE06 was 0.73 eV off on average (36% of their size), mostly too low. That missed our marks, but beat predicting no change between like cases. HSE06's isotropic hyperfine couplings were a median of 22% from 9 measured ones. That missed our marks, but beat predicting no change between like cases. For amorphous SiO₂ on amorphous InGaZnO₄ (model 2), the HSE06 barrier for holes from amorphous InGaZnO₄ into amorphous SiO₂, as a mean over its interfaces, is 0.48 eV (30%) under one laboratory's measurement."], "members": [{"member": "F", "note": "At mid-gap HSE06 has the charge +2 when bare, and +1 with the passivant. Bare: In HSE06's charge +2 the stack has rebonded well beyond the defect, and an atom over 5 Å away has moved by over 1 Å. Its energy and levels include that rearrangement.", "HSE06": -2.34, "HISS": -2.52, "r²SCAN": -3.01}, {"member": "H", "note": "At mid-gap HSE06 has the charge +2 when bare, and +3 with the passivant. In HSE06's charge +3 the passivant has left the vacancy's neighbours, and bonds only to O89. That charge's energies and levels are those of the open vacancy with the passivant beside it. Bare: In HSE06's charge +2 the stack has rebonded well beyond the defect, and an atom over 5 Å away has moved by over 1 Å. Its energy and levels include that rearrangement. With the passivant: In charge +1 the atoms ended in different forms in HSE06 and r²SCAN, so part of their difference is one of structure.", "HSE06": -1.6, "HISS": -1.76, "r²SCAN": -1.14}], "agreement": {"margin": 0.05, "all methods": {"on_each_member's_sign": {"agree": 2, "disagree": 0}, "on_each_pair's_order": {"agree": 1, "disagree": 0}}, "HISS against HSE06": {"on_each_member's_sign": {"agree": 2, "disagree": 0}, "on_each_pair's_order": {"agree": 1, "disagree": 0}, "mean_difference": -0.17, "mean_absolute_difference_as_percent_of_the_mean_size": 8.6, "mean_absolute_difference_in_changes_between_members_as_percent_of_their_mean_size": 2.7}, "r²SCAN against HSE06": {"on_each_member's_sign": {"agree": 2, "disagree": 0}, "on_each_pair's_order": {"agree": 1, "disagree": 0}, "mean_difference": -0.105, "mean_absolute_difference_as_percent_of_the_mean_size": 28.7, "mean_absolute_difference_in_changes_between_members_as_percent_of_their_mean_size": 152.7}}}]}